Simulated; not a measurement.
{"formula": "Gd3MnGaS7", "space_group": "P6_3", "property": "Mössbauer parameters", "of": {"nucleus": "155Gd"}, "method": {"name": "r²SCAN", "program": "dft", "known_error": "In our tests its isomer shifts missed 17 measured ones by 0.02 mm/s on average, of a range of 0.7."}, "notes": ["The parameters are for atoms at rest. Velocities are for the γ ray of 86.5 keV. The coupling is eQVzz, for the ground level's tabulated quadrupole moment Q of +1270 mb (Stone, IAEA, INDC(NDS)-0833, 2021).", "The isomer shift is against a source in SmPd₃, from the density at the nucleus by a straight line that is fitted to the measured shifts of 17 sites. Thirteen of those sites are in closely related silicides, and none is in an oxide. In our tests on three metals, Vzz was 0.4 to 1.6 times the measured one.", "Spin–orbit coupling is left out, which can move the gradients at and beside Gd. In our tests it moved some heavy elements' by next to nothing, and Bi's in Bi₂Se₃ by over half.", "The gradients are those of the magnetic state, whose order, uneven filling of the orbitals or slight distortion can give a site a gradient or an asymmetry that the structure's symmetry forbids.", "The remaining notes are on the crystal's structure and ground state.", "r²SCAN can choose the wrong magnetic order, or give one to a crystal that really has none."], "caution": "The crystal's structure or ground state is in some doubt; see the notes after the results.", "structure": {"cell": {"a": 9.771, "c": 6.157}, "sites": [["Gd", "6c", 0.1519, 0.3787, 0], ["Mn", "2a", 0, 0, 0.3163], ["Ga", "2b", "1/3", "2/3", 0.4237], ["S", "2b", "1/3", "2/3", 0.7886], ["S", "6c", 0.0917, 0.5718, 0.2677], ["S", "6c", 0.1022, 0.2407, 0.5816]], "relaxed_in": "r²SCAN", "starting_structure": "a calculated one from the Materials Project"}, "values": {"sites": {"Gd": {"isomer_shift_mm_per_s": 0.58, "quadrupole_coupling_mm_per_s": -4.8, "Vzz_1e21_V_per_m2": -10.9, "asymmetry": 0.35, "Vzz_axis": "at 46° to its shortest bond (to S)"}}}, "ground_state": {"method": "r²SCAN", "program": "dft", "energy_above_hull_meV_per_atom": 1, "magnetic_order": "antiferromagnetic"}, "notes_on_the_results": {"notes": ["No hyperfine field is given, since in our tests at Eu and Gd its contact part was 3 to 8 times the whole measured field.", "The remaining notes are on the crystal's structure and ground state.", "Without a U, the gap in r²SCAN of a compound with moments on an open d shell can be several times too narrow."]}, "run_times": {"this_property": ["r²SCAN single point with electric field gradients (48 atoms, 48 k-points, spin-polarised): 9.5 min on 16 vCPUs (AMD EPYC)."]}}